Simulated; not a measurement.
{"material": "perovskite SrTiO₃ with 1 Sc for Ti and 1 interstitial H in 4 formula units, in the lowest arrangement found, stress-free", "wanted": "its permittivity, soft modes and gap, as a capacitor's dielectric", "series": ["perovskite SrTiO₃ with n times 1 Sc for Ti and 1 interstitial H, in the lowest arrangement found, stress-free: the share changes", "perovskite SrTiO₃ with 1 M for Ti and 1 interstitial H in 4 formula units, in the lowest arrangement found, stress-free: M changes", "perovskite SrTiO₃ with 1 Sc for Ti in 4 formula units, made neutral, in the lowest arrangement found, stress-free: what makes it neutral changes"], "method": "Plane-wave PAW DFT in VASP 6.6.1 (a patched build, r10), at 0 K and without spin, in a neutral periodic cell, Sr₄Ti₃ScHO₁₂. It has a cutoff of 600 eV, mostly the GW potentials, a correction for Pulay stress, and 16 k-points, moved a quarter of a step off Γ. The learned potential PET-MAD relaxed all 6 distinct arrangements of the added and missing atoms. It then searched for distortions from 190 shaken starts, and PBEsol relaxed its lowest 3 minima and went on from the lowest. The arrangements had two searches, of which the second and longer favoured symmetric ones, and replaced the first only if PBEsol put it 3 meV per formula unit lower. Each functional relaxed the atoms and the lattice itself, and went on downhill wherever a vibration at Γ was unstable, alone or with a strain, whose stiffness was taken from the learned potential. So only distortions with this cell's period were tried. Force constants are by central differences: along all 60 directions in PBEsol, and along the soft and polar ones (14 in r²SCAN+rVV10 and 16 in the LDA) in the others, with PBEsol's between the rest. Optical permittivities and Born charges are by perturbation theory, which VASP doesn't have for meta-GGAs. So each permittivity that is labelled r²SCAN+rVV10 has that functional's structure and forces, but PBEsol's optical part and Born charges on that structure. For fields of 1 MV/cm, the atoms are relaxed at fixed strain under the field's forces on their zero-field Born charges, with the symmetry that the field leaves. Gaps are on a finer mesh through Γ. A hybrid's is for the r²SCAN+rVV10 structure, as PBEsol's gap there plus the hybrid's change from it on a coarse mesh. The dielectric-dependent hybrid is PBE0 with its share of exact exchange set to 1 over PBEsol's mean optical permittivity there.", "definitions": "Permittivities are relative and at fixed strain, for one domain with classical ions at 0 K, and have no part from moving walls, hopping defects or carriers. a, b and c are the conventional axes of the ideal perovskite structure, as this cell deforms them. Where it shears them, values along a, b and c are along the three perpendicular directions that lie nearest to them. A mean is a third of the trace. A numerical range is for every force constant being 0.1 eV/Å² stiffer or softer, and a permittivity is given as over a value where a direction that carries a dipole is too flat to resolve. The permittivity between two fields is the change in electric displacement over the change in field, each applied to the relaxed cell. An axis's soft mode is the lowest transverse vibration that gives at least a tenth of the ions' permittivity along it, or else the one that gives most. Where several give about a tenth, a slight change in the forces can change which that is. A negative frequency is an imaginary one. A polar distortion is one that allows a polarisation which the ions on their ideal sites wouldn't, and may be only a dopant's off-centring. Shifts are from the nearest ideal sites, less the anions' mean shift. Their polarisation has no part from the electrons, and includes that of the atoms that move around a dopant or vacancy, which isn't ferroelectricity. Space groups hold within 0.012 Å, and coordinations are Hoppe's effective ones. A cell's framework is the bonds of the cations on Ti's sites, up to 1.3 times each one's mean length. The cell counts as its phase while it keeps most of the ideal framework's bonds, gains few others, and keeps roughly its shape, so it may be tilted, distorted, or rebuilt around a dopant.", "known_errors": ["Against measurements, where the first method is judged by marks that were set beforehand. In these checks alone, a cell with any polar distortion counts as having a 1/ε of 0, since none of the measured crystals is ferroelectric.", "1/ε of titanates and KTaO₃ at room temperature, in r²SCAN+rVV10, PBEsol and the LDA: 5 values are off by a mean 46%, 61% and 32%, or with signs −43%, −61% and −12% (mark 20%). That misses. Scored again afterwards, with each polar cell's own permittivity: 5 values are off by a mean 36%, 42% and 32%, or with signs −33%, −41% and −12%.", "1/ε of rutile, titanates and BaZrO₃ under 50 K, in r²SCAN+rVV10, PBEsol and the LDA: 6 values are off by a mean 32%, 49% and 31%, or with signs −27%, −49% and −2.7% (mark 20%). That misses.", "1/ε between undoped oxides or their axes, in r²SCAN+rVV10, PBEsol and the LDA: 20 changes are off by 23%, 24% and 26% of their mean size (mark 50%); the sign is right in 20, 20 and 20 of 20 (mark 80%). That passes. Scored again afterwards, with each polar cell's own permittivity: 20 changes are off by 24%, 26% and 26% of their mean size; the sign is right in 20, 19 and 20 of 20.", "1/ε with doping or alloying, in rutile, perovskites and MgO, where Al in rutile has only a sign, in r²SCAN+rVV10, PBEsol and the LDA: 7 changes are off by 132%, 122% and 136% of their mean size (mark 50%); the sign is right in 8, 5 and 7 of 10 (mark 80%). That misses. Scored again afterwards, with each polar cell's own permittivity: 7 changes are off by 62%, 72% and 63% of their mean size; the sign is right in 8, 6 and 7 of 10.", "Whether a crystal, alloy or strained film is ferroelectric when cold, in r²SCAN+rVV10, PBEsol and the LDA: it's right in 17, 15 and 17 of 19 (mark 80%). That passes.", "SrTiO₃'s permittivity between ±1 MV/cm at room temperature, from a fit that is probably extrapolated, and which of two directions in rutile a field lowers more, in r²SCAN+rVV10, PBEsol and the LDA: 1 value is off by 39%, 54% and 17%, or with signs 39%, 54% and 17% (mark 30%); the sign is right in 1, 1 and 1 of 1 (mark 100%). That misses.", "Undoped oxides' soft modes at room temperature, in r²SCAN+rVV10, PBEsol and the LDA: 11 values are off by a mean 17%, 27% and 15%, or with signs −14%, −27% and −9% (mark 15%). That misses.", "Undoped oxides' lattice constants at room temperature, in r²SCAN+rVV10, PBEsol and the LDA: 12 values are off by a mean 0.2%, 0.3% and 1.2%, or with signs −0.2%, −0.3% and −1.2% (mark 0.5%). That passes.", "Undoped oxides' optical permittivity, which for the first method is PBEsol's on its structure, in r²SCAN+rVV10, PBEsol and the LDA: 7 values are off by a mean 15%, 16% and 15%, or with signs 15%, 16% and 15% (mark 10%). That misses.", "Undoped oxides' gaps, mostly optical ones, in HSE06, the dielectric-dependent hybrid, r²SCAN+rVV10, PBEsol and the LDA: 18 values are off by a mean 8%, 6%, 29%, 42% and 40%, or with signs −2.6%, 3.0%, −29%, −42% and −40% (mark 10%); 11 changes are off by 38%, 20%, 38%, 48% and 43% of their mean size (mark 50%); the sign is right in 10, 11, 10, 9 and 10 of 11 (mark 80%). That passes.", "Undoped SrTiO₃ is slightly ferroelectric here in r²SCAN+rVV10 and PBEsol, but not in the LDA, so a change that undoes this can raise its permittivity. The real crystal isn't polar even when cold, because of its ions' quantum motion, which is left out here.", "A ferroelectric cell's permittivity is that of one frozen domain. So a dopant or strain that makes it more polar can lower it here, and yet raise it at room temperature, by bringing the Curie point nearer. No such permittivity has a check against measurements.", "A finer k-mesh moved a soft mode's force constant by up to 0.1 eV/Å² in rutile, anatase and SrTiO₃, which is about 3% of a permittivity of 100, and 30% of one of 1,000. Equivalent axes can differ by as much. Four cases were repeated whole on finer meshes, which moved their gaps by under 1%.", "In the first 63 repeats in Quantum ESPRESSO, with other potentials, PBEsol's 1/ε differed by a median 3%. Soft crystals differed more: KTaO₃'s permittivity was about 330 here and 2,500 there, and BaO's 109 and 75.", "A doped cell is one arrangement, and not an average over them. So the arrangement, and the cell's shape, can decide the sign of a change, and of a trend with the share.", "The learned potential slightly favours polar forms. Of the first 135 cells that were searched again from another seed, two ended lower, by 1 and 4 meV per formula unit. "], "doubts": ["Some of these results are doubtful; see the notes after them."], "static_permittivity_along_a_b_c": {"r²SCAN+rVV10": [245, 61.5, 33.9], "LDA": [120, 59.1, 36.1]}, "mean_static_permittivity": {"r²SCAN+rVV10": 113, "LDA": 71.6}, "optical_permittivity_along_a_b_c": {"LDA": [5.21, 5.71, 5.4]}, "soft_mode_along_a_b_c_per_cm": {"r²SCAN+rVV10": [68, 112, 190], "LDA": [96, 110, 243]}, "its_share_of_the_ions'_permittivity": {"r²SCAN+rVV10": [0.92, 0.12, 0.23], "LDA": [0.54, 0.13, 0.73]}, "gap_eV": {"r²SCAN+rVV10": 2.34, "LDA": 1.93, "HSE06": 3.46, "dielectric-dependent hybrid": 3.63}, "dielectric-dependent_hybrid's_share_of_exact_exchange": 0.187, "space_group": {"r²SCAN+rVV10": "P1, with a polar distortion", "PBEsol": "P1, with a polar distortion", "LDA": "P1, with a polar distortion"}, "a_b_c_A": {"r²SCAN+rVV10": [3.94, 3.86, 4.059], "LDA": [3.886, 3.815, 4.011]}, "angles_deg": {"r²SCAN+rVV10": [90.0, 90.1, 90.1], "LDA": [90.0, 90.1, 90.2]}, "volume_per_formula_unit_A3": {"r²SCAN+rVV10": 61.72, "LDA": 59.46}, "mean_polar_shift_of_Ti_along_a_b_c_A": {"r²SCAN+rVV10": [-0.046, 0.003, 0.1], "LDA": [-0.037, 0.001, 0.086]}, "polarisation_of_the_ions'_shifts_by_formal_charges_uC_per_cm2": {"r²SCAN+rVV10": 12.1, "LDA": 11.1}, "mean_angle_at_the_anions_that_join_octahedra_deg": {"r²SCAN+rVV10": 166.9, "LDA": 166.1}, "what_explains_them_in_r²SCAN+rVV10": {"by_element": {"Sr": {"mean_bond_A": 2.704, "shortest_bond_A": 2.512, "coordination": 10.1, "largest_shift_A": 0.28}, "Ti": {"mean_bond_A": 1.942, "shortest_bond_A": 1.85, "coordination": 5.6, "largest_shift_A": 0.2}, "Sc": {"mean_bond_A": 2.096, "shortest_bond_A": 2.058, "coordination": 6.0, "largest_shift_A": 0.07}, "O": {"largest_shift_A": 0.61}, "H": {"mean_bond_A": 0.989, "shortest_bond_A": 0.989, "coordination": 1.0, "largest_shift_A": 0.56}}, "framework's_bonds": {"ideal": 24, "lost": 0, "new": 0}, "valence_edge": {"over_the_mean_potential_at_the_oxygen_cores_eV": 122.13, "elements'_shares": {"O": 0.96}}, "conduction_edge": {"over_the_mean_potential_at_the_oxygen_cores_eV": 124.47, "elements'_shares": {"Ti": 0.95}}}, "changes": {"from": "perovskite SrTiO₃, stress-free", "1000 over the mean static permittivity": {"r²SCAN+rVV10": 7.3, "LDA": 12.5, "methods_agree_on_the_sign": "yes"}, "the permittivity between fields of ±1 MV/cm along the most polarisable axis": {"r²SCAN+rVV10": -131.0, "LDA": -104.8, "methods_agree_on_the_sign": "yes"}, "the gap, in eV": {"r²SCAN+rVV10": -0.04, "LDA": -0.05, "HSE06": -0.03, "dielectric-dependent hybrid": 0.21, "methods_agree_on_the_sign": "no"}}, "r²SCAN+rVV10_structure": {"cell_A": [[3.935, 3.855, -0.006], [3.945, -3.865, -0.004], [0.01, 0.002, -8.117]], "fractional_positions": {"Sr": "0.0002 0.9995 0.4902; 0.0013 0.0009 0.0049; 0.4980 0.4988 0.4693; 0.5006 0.4995 0.0279", "Ti": "0.9763 0.4962 0.7342; 0.9982 0.5005 0.2370; 0.4993 0.0003 0.2507", "Sc": "0.5026 0.0151 0.7500", "O": "0.9916 0.5035 0.5039; 0.9951 0.5022 0.0092; 0.1754 0.2085 0.7521; 0.4986 0.0046 0.4918; 0.2577 0.2652 0.2535; 0.4984 0.0062 0.0117; 0.3124 0.6782 0.7523; 0.2368 0.7604 0.2521; 0.6759 0.3417 0.7512; 0.8241 0.8088 0.7532; 0.7589 0.2438 0.2521; 0.7365 0.7394 0.2525", "H": "0.4396 0.5493 0.7501"}}, "notes_on_the_results": {"doubts": ["In PBEsol a vibration that carries a dipole is so soft that the static permittivity along a (the most polarisable axis in PBEsol) is uncertain by more than 20%.", "The functionals differ more than twofold on the static permittivity along a (the most polarisable axis in PBEsol).", "In r²SCAN+rVV10, PBEsol and the LDA the cell is polar, so its permittivity may be a frozen ferroelectric's, and far from that at room temperature."]}, "run_times": ["a search with the learned potential PET-MAD (21 atoms): 163 s on 16 vCPUs (AMD EPYC).", "a search with the learned potential PET-MAD (21 atoms): 197 s on 32 vCPUs (AMD EPYC).", "PBEsol relaxation in VASP, 4 runs (21 atoms): 202 to 548 s each on 16 vCPUs (AMD EPYC, Intel Xeon).", "PBEsol forces on displaced atoms in VASP, 8 runs (21 atoms): 699 to 1,119 s each on 16 vCPUs (AMD EPYC, Intel Xeon).", "r²SCAN+rVV10 relaxation in VASP (21 atoms): 914 s on 16 vCPUs (AMD EPYC).", "PBEsol permittivity and Born charges by perturbation theory in VASP, 2 runs (21 atoms): 722 to 728 s each on 16 vCPUs (Intel Xeon).", "r²SCAN+rVV10 forces on displaced atoms in VASP, 6 runs (21 atoms): 583 to 987 s each on 16 vCPUs (AMD EPYC, Intel Xeon).", "r²SCAN+rVV10 relaxation under constant forces in VASP, 4 runs (21 atoms): 780 to 1,366 s each on 16 vCPUs (AMD EPYC, Intel Xeon).", "r²SCAN+rVV10 levels on a fine mesh in VASP (21 atoms): 418 s on 16 vCPUs (AMD EPYC).", "PBEsol relaxation under constant forces in VASP, 2 runs (21 atoms): 321 to 323 s each on 16 vCPUs (Intel Xeon).", "PBEsol levels on a fine mesh in VASP, 2 runs (21 atoms): 168 to 192 s each on 16 vCPUs (AMD EPYC, Intel Xeon).", "LDA relaxation in VASP (21 atoms): 225 s on 16 vCPUs (AMD EPYC).", "LDA forces on displaced atoms in VASP, 4 runs (21 atoms): 152 to 644 s each on 16 vCPUs (AMD EPYC, Intel Xeon).", "LDA permittivity and Born charges by perturbation theory in VASP (21 atoms): 547 s on 16 vCPUs (AMD EPYC).", "LDA relaxation under constant forces in VASP, 2 runs (21 atoms): 224 to 256 s each on 16 vCPUs (AMD EPYC).", "LDA levels on a fine mesh in VASP (21 atoms): 247 s on 16 vCPUs (AMD EPYC).", "HSE06 single point in VASP (21 atoms): 597 s on 32 vCPUs (AMD EPYC).", "dielectric-dependent hybrid single point in VASP (21 atoms): 384 s on 32 vCPUs (AMD EPYC)."]}